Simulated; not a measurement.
{"material": "amorphous SiO₂/largely crystalline HfO₂ with an oxide layer of 50% Ho and 50% Lu", "family": "dipole layers between amorphous silica and largely crystalline hafnia", "design": {"dopant": "Lu", "codopant": "Ho", "share": 50}, "added_cations_1e14_per_cm2": {"Ho": 3.63, "Lu": 3.63}, "method": "Learned potentials made this structure. NEP89 quenched the two films, and PET-MAD relaxed them, and then, with every mass set to 25 u, melted the middle of the stack at 5000 K, held it at 3200 K for 4.5 ps, cooled it to 1400 K in 9 ps and then to 100 K, and relaxed it. r²SCAN in our DFT code at 500 eV (PAW, Γ point, dipole correction) then relaxed it for up to 12 steps, towards 0.12 eV/Å. Atoms tagged 0 stayed where the potentials put them, and those tagged 2 moved as one body. The undoped stacks' and crystalline oxides' values were calculated beforehand in our DFT code, with the same PAW files. A threshold shift is the vacuum step of a blank, which is the same stack with a layer of HfO₂, less this stack's. The learned potential is poor for open 4f shells, so it melted Y in place of Ho, and only the DFT relaxation tells the two apart. There Ho is trivalent, with its 4f electrons held in the core, so their levels are left out of the gap.", "check_against_measurements": "This method missed its check: for six elements, differences between mean shifts were 0.32 V off, where 0.25 was allowed and predicting no change gives 0.44. That supports a large change's direction, and not its size. The other quantities are unchecked. No measured shift was compared for Ho. No measured shift was compared for Lu.", "limits": "There is no silicon channel, gate metal or fixed charge, and the layer was put at the interface by hand. The potentials have no explicit long-range electrostatics. PET-MAD's energies favour large dipoles more than r²SCAN's do, so it probably exaggerates differences between layers. The slab's free faces can set its gap. The melt's height is fixed by an assumed volume for each oxide, which the added thickness mostly repeats.", "note": "This is one small glass. Its step scatters from glass to glass by 0.6 to 1.2 V, depending on the layer, so only the mean of many is a prediction. A state's shares are as our DFT code divides it among the atoms, and another division would give other shares.", "caution": "Some of these results are doubtful; see the notes after them.", "zero_of_the_shifts": "The blank only adds HfO₂ to HfO₂, which should shift nothing, yet its vacuum step lies 0.26 ± 0.05 V from that of the stack with no layer, for an unknown cause. So the zero of these shifts is unsure by about that much, and those from the blank were mostly more negative than the measured ones. This layer's mean shift is negative from the blank and positive from the stack with no layer, so the calculation doesn't show which way it moves a threshold.", "threshold_shift_of_all_cells_V": {"mean": -0.219, "standard_error": 0.072, "cells": 128, "mean_from_the_stack_with_no_layer": 0.046}, "r2SCAN": {"vacuum_step_hafnia_less_silica_eV": -3.122, "slab_gap_eV": 2.912, "highest_filled_state_shares": {"O": 0.93, "Si": 0.04, "Hf": 0.0, "Lu": 0.02, "Ho": 0.01}, "lowest_empty_state_shares": {"O": 0.4, "Si": 0.0, "Hf": 0.6, "Lu": 0.0, "Ho": 0.0}, "threshold_shift_V": 1.563, "largest_force_left_eV_per_angstrom": 0.087, "dopants": {"Ho": {"effective_coordination_number": 5.01, "oxygen_bond_angstrom": 2.262, "share_of_its_oxygens_on_Si": 0.5, "share_of_its_oxygens_on_Hf": 0.5}, "Lu": {"effective_coordination_number": 4.83, "oxygen_bond_angstrom": 2.182, "share_of_its_oxygens_on_Si": 0.65, "share_of_its_oxygens_on_Hf": 0.24}}, "Si_O_Si_bridges": 40, "oxygens_on_one_Si": 16, "O_O_bonds": 0}, "structure_from_the_learned_potentials": {"cell_angstrom": [10.5, 10.5, 29.0], "elements": "O O Si O O O O Si Si O O Si O O O Si O O Si Si Si O O Si O O O Si O O Si Si O O O O O Si Si O O O Si Si O O Si O O Si O O O O O O O O O Si O Si Si O O O O Si Si O O Si O Hf O Hf O Hf Hf O O Hf Hf O O O O Hf O O O O O O O Hf O Hf O Hf O Hf O O Hf O O Hf O O O Hf O Hf O O O O O Hf O O O Hf O O O O Hf Hf O Hf Hf Hf O O O Hf O O O O O Hf Lu O O Ho Ho O O Ho O Lu O O O O O O Lu Ho O Lu", "tags": "01110100010100111001001000001100110001001010111011101010000110101111011111221112112122221122211211111212211122222222111112111212122112122221122211111111111111111111", "positions_angstrom": [[2.293, 9.936, 7.177], [8.052, 0.459, 9.828], [5.422, 10.147, 12.19], [0.39, 6.776, 9.808], [10.026, 10.475, 7.382], [1.814, 8.284, 11.488], [7.614, 9.796, 6.073], [3.198, 8.731, 6.582], [0.568, 2.601, 8.65], [5.638, 1.029, 13.095], [9.346, 1.275, 5.285], [2.025, 7.265, 15.017], [1.461, 1.271, 8.658], [9.196, 4.045, 5.417], [7.209, 7.757, 10.159], [6.334, 6.524, 9.74], [0.8, 9.426, 9.417], [6.15, 9.936, 8.229], [1.002, 10.329, 8.076], [5.901, 4.705, 11.863], [3.392, 6.002, 7.459], [3.493, 7.612, 7.735], [7.966, 1.971, 11.9], [0.441, 7.893, 5.782], [5.853, 1.203, 6.267], [0.282, 7.858, 7.424], [1.754, 5.787, 7.525], [6.083, 5.442, 6.724], [4.8, 4.015, 10.884], [5.631, 0.16, 10.677], [0.398, 6.431, 8.234], [9.341, 2.633, 6.206], [7.039, 5.334, 10.804], [2.585, 5.333, 10.992], [2.081, 8.043, 5.51], [0.166, 2.857, 7.108], [4.703, 9.292, 6.101], [3.869, 5.113, 10.083], [6.062, 10.117, 6.612], [10.09, 9.16, 5.201], [5.479, 5.962, 12.754], [6.029, 2.026, 8.728], [4.668, 4.715, 16.39], [9.2, 10.286, 5.977], [1.529, 10.262, 13.309], [1.164, 3.891, 9.334], [0.52, 1.112, 13.112], [9.614, 5.577, 7.638], [10.133, 0.734, 11.813], [6.909, 2.098, 13.124], [9.796, 2.363, 9.806], [6.267, 6.156, 8.167], [9.768, 9.629, 16.502], [4.55, 5.86, 6.257], [2.98, 7.97, 13.833], [10.116, 6.56, 5.27], [7.469, 5.895, 5.951], [5.995, 3.833, 6.728], [8.076, 2.392, 7.185], [6.478, 0.537, 9.379], [6.266, 8.924, 12.799], [9.087, 5.544, 6.062], [8.997, 1.351, 10.793], [3.85, 4.76, 8.428], [3.84, 9.84, 12.278], [4.848, 6.127, 15.74], [4.753, 6.506, 10.146], [2.52, 9.061, 12.679], [6.465, 2.39, 7.21], [6.378, 3.608, 12.95], [9.704, 8.468, 11.435], [0.491, 8.309, 10.541], [1.204, 4.861, 18.238], [8.198, 1.125, 19.766], [4.61, 0.643, 21.79], [8.102, 1.905, 23.368], [9.714, 7.34, 19.961], [0.964, 6.219, 19.685], [2.8, 3.481, 18.439], [6.348, 3.056, 23.797], [4.639, 4.86, 18.099], [6.507, 9.112, 18.211], [9.848, 4.49, 22.266], [0.541, 7.925, 14.832], [4.61, 5.892, 21.784], [9.855, 0.614, 23.743], [1.099, 0.648, 21.785], [4.604, 7.152, 23.366], [2.745, 1.139, 15.597], [6.063, 7.329, 19.35], [9.858, 8.305, 23.796], [8.106, 8.621, 21.982], [4.607, 8.619, 21.977], [6.312, 10.03, 20.07], [9.919, 2.171, 19.724], [4.603, 1.905, 23.369], [6.406, 2.08, 19.825], [4.606, 6.052, 19.775], [1.144, 2.393, 17.858], [6.488, 3.495, 18.346], [2.811, 10.002, 20.119], [1.1, 1.905, 23.367], [8.157, 2.346, 17.848], [1.099, 3.372, 21.976], [1.102, 7.156, 23.362], [4.49, 9.751, 18.201], [0.908, 7.632, 18.213], [9.91, 3.724, 18.123], [6.359, 0.614, 23.74], [4.602, 3.366, 21.974], [2.852, 5.863, 23.728], [9.855, 9.742, 22.269], [8.098, 5.898, 21.785], [2.851, 4.486, 22.263], [8.1, 3.371, 21.978], [1.094, 5.896, 21.782], [4.604, 2.115, 18.057], [2.93, 4.699, 20.137], [6.346, 4.786, 20.098], [9.802, 8.862, 18.389], [2.989, 7.224, 19.569], [2.852, 8.303, 23.794], [2.834, 2.026, 19.87], [4.562, 0.78, 19.663], [9.824, 4.838, 20.008], [6.353, 5.863, 23.742], [8.097, 7.756, 18.04], [6.352, 8.304, 23.799], [2.68, 8.752, 18.29], [6.358, 9.738, 22.271], [8.11, 0.647, 21.787], [1.104, 0.962, 19.624], [8.03, 6.27, 19.584], [6.351, 4.49, 22.268], [9.944, 10.092, 20.091], [9.85, 3.056, 23.796], [2.852, 0.613, 23.736], [8.104, 7.152, 23.37], [2.851, 3.054, 23.794], [8.049, 4.878, 18.134], [1.259, 10.181, 18.038], [1.105, 8.622, 21.972], [9.849, 5.864, 23.738], [2.856, 9.738, 22.269], [9.814, 6.089, 14.636], [1.132, 2.633, 12.996], [7.407, 1.854, 14.622], [0.763, 4.455, 11.362], [8.386, 0.761, 16.142], [1.707, 5.682, 14.93], [8.149, 10.303, 18.311], [1.404, 3.173, 15.281], [3.282, 3.83, 16.314], [5.83, 7.282, 14.191], [6.356, 10.228, 16.439], [5.86, 3.592, 16.316], [10.402, 1.118, 14.657], [7.897, 6.94, 14.193], [9.839, 5.651, 12.608], [2.64, 8.19, 16.305], [8.204, 7.182, 11.973], [4.843, 1.378, 15.89], [10.069, 4.093, 16.112], [1.16, 10.022, 15.617]]}, "structure_after_r2SCAN": {"cell_angstrom": [10.5, 10.5, 29.0], "elements": "O O Si O O O O Si Si O O Si O O O Si O O Si Si Si O O Si O O O Si O O Si Si O O O O O Si Si O O O Si Si O O Si O O Si O O O O O O O O O Si O Si Si O O O O Si Si O O Si O Hf O Hf O Hf Hf O O Hf Hf O O O O Hf O O O O O O O Hf O Hf O Hf O Hf O O Hf O O Hf O O O Hf O Hf O O O O O Hf O O O Hf O O O O Hf Hf O Hf Hf Hf O O O Hf O O O O O Hf Lu O O Ho Ho O O Ho O Lu O O O O O O Lu Ho O Lu", "tags": "01110100010100111001001000001100110001001010111011101010000110101111011111221112112122221122211211111212211122222222111112111212122112122221122211111111111111111111", "positions_angstrom": [[2.293, 9.936, 7.177], [8.086, 0.471, 9.717], [5.266, 10.474, 12.193], [0.358, 6.764, 9.811], [10.026, 10.475, 7.382], [1.934, 8.265, 11.33], [7.614, 9.796, 6.073], [3.198, 8.731, 6.582], [0.568, 2.601, 8.65], [5.426, 1.448, 12.992], [9.346, 1.275, 5.285], [2.241, 7.332, 14.794], [1.461, 1.271, 8.658], [9.196, 4.045, 5.417], [7.251, 7.814, 10.167], [6.375, 6.6, 9.696], [0.773, 9.438, 9.408], [6.15, 9.936, 8.229], [1.002, 10.329, 8.076], [6.018, 4.888, 11.786], [3.392, 6.002, 7.459], [3.493, 7.612, 7.735], [7.792, 2.128, 11.653], [0.441, 7.893, 5.782], [5.853, 1.203, 6.267], [0.282, 7.858, 7.424], [1.754, 5.787, 7.525], [6.083, 5.442, 6.724], [4.848, 4.13, 10.952], [5.716, 0.259, 10.695], [0.398, 6.431, 8.234], [9.341, 2.633, 6.206], [7.128, 5.334, 10.632], [2.632, 5.401, 10.968], [2.081, 8.043, 5.51], [0.166, 2.857, 7.108], [4.703, 9.292, 6.101], [3.917, 5.168, 10.066], [6.062, 10.117, 6.612], [10.09, 9.16, 5.201], [5.822, 6.273, 12.57], [6.029, 2.026, 8.728], [4.781, 4.814, 16.019], [9.2, 10.286, 5.977], [1.431, 10.277, 13.085], [1.232, 3.87, 9.302], [0.512, 1.168, 12.943], [9.614, 5.577, 7.638], [9.958, 0.842, 11.79], [6.863, 2.317, 12.956], [9.782, 2.441, 9.762], [6.267, 6.156, 8.167], [9.855, 9.684, 16.184], [4.55, 5.86, 6.257], [3.106, 8.166, 13.636], [10.116, 6.56, 5.27], [7.469, 5.895, 5.951], [5.995, 3.833, 6.728], [8.076, 2.392, 7.185], [6.496, 0.553, 9.344], [6.014, 9.384, 13.072], [9.087, 5.544, 6.062], [8.913, 1.448, 10.685], [3.85, 4.76, 8.428], [3.693, 10.178, 12.049], [4.953, 6.252, 15.426], [4.798, 6.559, 10.118], [2.544, 9.173, 12.472], [6.465, 2.39, 7.21], [6.509, 3.88, 12.952], [9.818, 8.465, 11.49], [0.534, 8.299, 10.506], [1.326, 5.001, 17.89], [8.319, 1.287, 19.39], [4.73, 0.852, 21.421], [8.222, 2.113, 23.0], [9.825, 7.482, 19.615], [1.098, 6.369, 19.321], [2.932, 3.629, 18.066], [6.468, 3.264, 23.428], [4.744, 4.982, 17.729], [6.62, 9.254, 17.876], [9.968, 4.699, 21.897], [0.746, 7.983, 14.695], [4.729, 6.101, 21.415], [9.975, 0.823, 23.374], [1.218, 0.857, 21.416], [4.724, 7.361, 22.997], [2.876, 1.194, 15.287], [6.15, 7.48, 18.972], [9.977, 8.514, 23.426], [8.225, 8.829, 21.613], [4.727, 8.828, 21.608], [6.448, 10.209, 19.726], [10.049, 2.328, 19.343], [4.723, 2.114, 23.0], [6.527, 2.249, 19.468], [4.72, 6.189, 19.394], [1.282, 2.532, 17.466], [6.612, 3.63, 17.961], [2.916, 10.19, 19.78], [1.219, 2.114, 22.998], [8.27, 2.465, 17.486], [1.219, 3.581, 21.607], [1.221, 7.364, 22.993], [4.613, 9.915, 17.893], [1.036, 7.795, 17.896], [10.033, 3.86, 17.769], [6.478, 0.823, 23.371], [4.722, 3.575, 21.605], [2.971, 6.072, 23.359], [9.975, 9.951, 21.9], [8.218, 6.107, 21.416], [2.97, 4.694, 21.894], [8.219, 3.58, 21.609], [1.213, 6.104, 21.413], [4.745, 2.252, 17.691], [3.049, 4.862, 19.772], [6.466, 4.954, 19.731], [9.909, 8.993, 18.068], [3.11, 7.384, 19.265], [2.972, 8.511, 23.425], [2.956, 2.197, 19.5], [4.691, 0.959, 19.291], [9.938, 5.0, 19.656], [6.472, 6.072, 23.373], [8.208, 7.883, 17.703], [6.472, 8.513, 23.43], [2.822, 8.901, 17.99], [6.478, 9.947, 21.902], [8.23, 0.856, 21.418], [1.233, 1.124, 19.244], [8.145, 6.409, 19.211], [6.47, 4.698, 21.899], [10.067, 10.27, 19.746], [9.97, 3.265, 23.426], [2.972, 0.822, 23.367], [8.224, 7.361, 23.001], [2.971, 3.263, 23.425], [8.183, 5.013, 17.769], [1.378, 10.317, 17.689], [1.224, 8.831, 21.603], [9.968, 6.073, 23.369], [2.975, 9.947, 21.9], [10.01, 6.144, 14.493], [1.229, 2.63, 12.791], [7.446, 1.884, 14.369], [0.88, 4.42, 11.289], [8.494, 0.82, 15.825], [1.918, 5.76, 14.664], [8.268, 10.434, 17.97], [1.544, 3.158, 15.01], [3.423, 3.898, 15.947], [6.079, 7.545, 14.097], [6.47, 10.293, 16.117], [5.993, 3.718, 15.957], [10.498, 1.249, 14.522], [8.143, 7.134, 14.015], [9.942, 5.552, 12.515], [2.886, 8.21, 16.099], [8.398, 7.014, 11.821], [4.975, 1.457, 15.492], [10.219, 4.201, 15.792], [1.259, 10.067, 15.35]]}, "notes_on_the_results": {"known_limit": "Where our DFT code holds a lanthanide's 4f shell in the core, it uses pslibrary's PAW files with an added f projector. That projector was set by agreement with VASP, so a repeat in VASP isn't wholly independent. "}, "run_times": ["melt and quench of 2 cells with the learned potential PET-MAD, 64 runs (164 atoms): 3,390 to 8,119 s each on 4 vCPUs (AMD EPYC).", "r²SCAN relaxation in our DFT code, 128 runs (164 atoms): 139 to 1,400 s each on 16 vCPUs (AMD EPYC, Intel Xeon).", "HSE06 single point in our DFT code, 4 runs (164 atoms): 642 to 1,086 s each on 16 vCPUs (AMD EPYC, Intel Xeon)."]}